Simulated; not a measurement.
{"property": "binding of a point defect to a dislocation", "host": "Si", "host_structure": "diamond-cubic", "dislocation": "Frank partial of vacancy type", "burgers_vector": "1/3⟨111⟩, 3.14 Å long", "line": "⟨110⟩", "fault_plane": "{111}", "form": "5/7 ring, with every atom fourfold (rings as seen along the line), which in r²SCAN lies 0.07 eV/Å above the lowest form found", "defect": "Zn in place of Si", "series": ["Substitutes for Si, and its vacancy, at the Frank partial of vacancy type in Si, by defect", "Zn in place of Si at the dislocations of Si, by dislocation", "Substitutional Zn at the Frank partial of vacancy type in diamond-cubic elements, by host"], "definition": "The defect's energy in the perfect crystal less that at its best place found at the core, each over the same cell without it, so that a positive value means attraction. The defect is defined by the atoms added and removed, and may take any shape. The main value has the Fermi level at the middle of each method's own gap, and on each side the charge that HSE06 makes stable there, among those found. The cores' own bands keep their filling.", "cell": "A periodic cell of 616 atoms, 15.4 Å long along the line, has two straight dislocations of opposite sign, joined by a ribbon of intrinsic stacking fault. Each lies 16 Å from the nearest other, and the cell was strained to cancel its mean stress, except along the line. One dislocation takes the defect.", "method": "Plane-wave PAW DFT in our DFT code, at 0 K, with no vibrations or spin–orbit coupling. Every run has a cutoff of 330 eV (the middle of its fade, and below the program's default for many elements) and Gaussian smearing of 0.01 eV. r²SCAN relaxed the structures, at its own lattice. The values in HSE06 and a dielectric-dependent r²SCAN hybrid (8.5% exact exchange, which is 1/ε∞ in r²SCAN) are single points on those. Each supercell's energy follows our DFT code's search for lower electronic states, magnetic ones included. The reference is a perfect supercell of 576 atoms with the same length along the line. Forces are under 0.02 eV/Å, at the k-point (¼, ¼, ¼). Charged cells have Kumagai and Oba's correction, with r²SCAN's static permittivity (a mean of 11.7), and the two cells are aligned by the potential at the atoms farthest from the cores. A charge counts only where our own test finds its carriers bound to the defect, and not spread through the cell or along a core. A carrier that only a hybrid's own relaxation would trap is missed.", "search": "At the core the learned potential PET-MAD made 65 relaxations, from unlike sites and from random leaps. At each charge of the main search another learned potential relaxed 45 starts. DFT relaxed 9 structures: the lowest of those and some sites picked for their strain or bonding, and at other charges its own lowest and some with a bond opened. The perfect crystal was searched likewise, with 9 in DFT.", "known_errors": "This kind of calculation missed its small check against measurements. In Si, r²SCAN binds neutral O 44% and neutral B 90% more strongly than measured, and neutral Au 53% more weakly, though measurements average over sites. A weaker check of sites, mostly against images of nitride alloys, passed with 9 of 10: in eight cases in GaN, AlN and diamond (four from one experiment) r²SCAN puts the solute on the observed side of the core, as its size alone would, and in GaN it picks the dislocation that gathers more Al, but not the one that gathers more Mg. Binding energies in other hosts, and the charge levels, are unchecked. In 15 repeats, a cell with 1.8 times the atoms changed r²SCAN's binding by 0.025 eV (3%) on average, and by up to 0.08 eV (20%) for a charged dopant in GaAs. In 5, a longer line changed it by 0.016 eV (1%) on average. In 29 random cases, two searches from different seeds, one twice as wide and neither with exchanges of atoms, gave main values within 0.05 eV in 25. For a vacancy and an interstitial in SiC they differed by 0.6 and 0.7 eV (19 and 66%). In 6 cases the energy at some charge differed by over 0.1 eV, so the other charges and the levels are less sure. On 67 bindings in 14 semiconductors, r²SCAN in VASP differed by 0.024 eV (2%) on average, and at most by 0.18 eV (43%), for Cu in InP. That leaves out five in which VASP ended in another spin state, and those in which it gave no value. In 58 tests of r²SCAN, PBEsol and RPBE on small cells, these settings gave forces within 0.5% of those at 600 eV with the default cores.", "charge": {"at_the_core": 0, "in_the_perfect_crystal": -1}, "binding_energy_eV": {"r²SCAN": 2.05, "HSE06": 2.32, "dielectric-dependent r²SCAN hybrid": 2.15}, "agreement": "All find attraction. They span 0.27 eV, or 12% of their mean size.", "second_code": {"about": "r²SCAN single points on the same structures and k-points, in VASP at 520 eV with its own PAW files and from the same starting moments, with the charge 0 on both sides.", "binding_eV": {"VASP": 2.28, "our DFT code": 2.27}}, "by_charge": {"+2": {"r²SCAN at the core": "leaves holes in a band", "r²SCAN in the perfect crystal": "4 Si at 2.35–2.40 Å, 0.0 μB, and metastable, as freeing carriers to a band gains 0.10 eV"}, "+1": {"r²SCAN at the core": "not calculated", "r²SCAN in the perfect crystal": "4 Si at 2.36–2.42 Å, 1.0 μB"}, "0": {"r²SCAN at the core": "4 Si at 2.39–2.66 Å, 0.0 μB", "r²SCAN in the perfect crystal": "4 Si at 2.36–2.39 Å, 0.0 μB", "binding_eV": {"r²SCAN": 2.27, "HSE06": 2.67}}, "−1": {"r²SCAN at the core": "not calculated", "r²SCAN in the perfect crystal": "4 Si at 2.34–2.45 Å, 1.0 μB"}, "−2": {"r²SCAN at the core": "leaves electrons in a band", "r²SCAN in the perfect crystal": "4 Si at 2.33–2.34 Å, 0.0 μB"}}, "charge_levels": {"about": "Transitions between the charges that count, in eV above the perfect crystal's valence edge, so with no shallow, hydrogen-like ones. HSE06 has only the charges that r²SCAN makes stable, or nearly so, in or near its gap, at the core or in the crystal. The core's are given only within the window in which the clean core stays neutral, as judged by the clean array's bands and by opening a bond to trap two carriers.", "r²SCAN": {"crystal's_gap": 0.77, "in_the_perfect_crystal": {"+1/0": 0.01, "0/−1": 0.16, "−1/−2": 0.45}, "window": [0.15, 0.54], "at_the_core": "none found", "binding_eV_with_the_Fermi_level_at_the_window's_ends": [2.27, 1.81]}, "HSE06": {"crystal's_gap": 1.15, "in_the_perfect_crystal": {"+1/0": 0.04, "0/−1": 0.23, "−1/−2": 0.65}, "window": [0.17, 0.92], "at_the_core": "none found", "binding_eV_with_the_Fermi_level_at_the_window's_ends": [2.67, 1.71]}}, "by_place": {"about": "r²SCAN's binding at each unlike place that it relaxed, with the charge 0 there and in the perfect crystal.", "columns": ["x from the core's middle (Å)", "y", "the clean site's volume (% over the crystal's)", "nearest atoms", "binding (eV)"], "rows": [[1.8, -1.1, 5.8, "4 Si at 2.39–2.66 Å", 2.27], [-0.2, -0.1, -3.4, "5 Si at 2.35–2.87 Å", 1.72], [2.6, 2.5, 9.8, "4 Si at 2.43–2.50 Å", 0.89], [-3.3, 1.1, -10.0, "4 Si at 2.25–2.39 Å", 0.46], [-7.3, 10.7, 0.2, "4 Si at 2.34–2.43 Å", 0.24, "between the dislocations"]]}, "structures_in_r²SCAN": {"about": "Of the main states. Atoms are given in Å from the guest, with z along the line, and at the core y normal to {111}. The crystal's nearest neighbours are 2.36 Å apart. A Löwdin charge depends on its basis, and suits only a comparison of the two places.", "clean_core": {"period_ang": 3.85, "in_7.70_ang_of_line": {"rings_of_3_4_5_or_7_atoms": {"5": 4, "7": 6}, "atoms_without_their_four_usual_neighbours": {}}, "shortest_and_longest_bonds_ang": {"Si–Si": [2.26, 2.56]}, "least_and_greatest_bond_angle_deg": [85, 134]}, "at_the_core": {"ang_from_the_core's_middle": 2.1, "side": "away from the extra half-plane (stretched)", "clean_site's_Voronoi_volume_percent_over_the_crystal's": 5.8, "clean_site's_neighbours": {"Si": 4}, "electron's_potential_energy_at_the_clean_site_over_the_far_atoms'_eV": -0.27, "nearest_atoms": "4 Si at 2.39–2.66 Å", "ang_off_its_site": 0.39, "host_atoms_that_moved_over_0.3_bonds": 0, "Lowdin_charge_e": 1.14, "moment_added_to_the_cell_muB": 0.0, "atoms": ["Zn 0.00 0.00 0.00", "Si 1.08 1.27 1.72", "Si -0.27 -2.41 0.01", "Si -1.87 1.04 -1.53", "Si 0.57 1.30 -2.25", "Si -2.46 2.14 0.49", "Si -2.02 0.91 2.53", "Si 0.00 0.15 3.50", "Si 2.91 0.36 -1.98", "Si 3.25 0.39 1.85", "Si 0.90 -3.10 -1.94", "Si 0.95 -3.13 1.88", "Si -3.52 -0.75 -1.69", "Si 3.12 -2.06 1.88", "Si 3.06 -2.07 -1.96"]}, "in_the_perfect_crystal": {"nearest_atoms": "4 Si at 2.34–2.45 Å", "ang_off_its_site": 0.08, "host_atoms_that_moved_over_0.3_bonds": 0, "Lowdin_charge_e": 1.25, "moment_added_to_the_cell_muB": 1.0, "guest's_Hirshfeld_moment_muB": 0.12, "charge_correction_eV": 0.07, "atoms": ["Zn 0.00 0.00 0.00", "Si 1.17 -0.82 1.84", "Si -2.18 -0.83 -0.11", "Si 0.07 2.34 -0.12", "Si 1.15 -0.79 -2.01", "Si -1.05 3.11 1.81", "Si -3.29 -0.04 1.82", "Si 0.06 -0.04 3.77", "Si 1.16 -3.16 1.90", "Si -2.22 -3.16 -0.06", "Si 3.37 -0.03 1.89", "Si -3.32 -0.03 -1.98", "Si 1.13 -3.14 -1.97", "Si 2.25 3.16 -0.07", "Si -1.07 3.15 -1.99", "Si 3.36 -0.01 -1.97", "Si 0.03 -0.01 -3.90"]}}, "run_times": ["r²SCAN relaxation of the host alone in the dipole's cell, with a search for lower electronic states, in our DFT code (616 atoms): 462 s on 32 vCPUs (AMD EPYC).", "a search of a defect's sites and shapes, with the learned potential PET-MAD, 2 runs (576 to 616 atoms): 184 to 301 s each on 16 vCPUs (AMD EPYC, Intel Xeon).", "r²SCAN relaxation of the defect in the dipole's cell, with a search for lower electronic states, in our DFT code, 9 runs (616 atoms): 33 to 104 s each on one H100.", "relaxations with a learned potential, and not DFT, 8 runs (576 to 616 atoms): 4 to 11 s each on one shared H100.", "r²SCAN relaxation of the host after the guest has left, in the dipole's cell, with a search for lower electronic states, in our DFT code (616 atoms): 29 s on one H100.", "HSE06 single point of the defect in the dipole's cell, with a search for lower electronic states, in our DFT code (616 atoms): 52 s on one H100.", "HSE06 single point of the host alone in the dipole's cell, with a search for lower electronic states, in our DFT code (616 atoms): 51 s on one H200.", "r²SCAN relaxation of carriers that the clean core traps, in the dipole's cell, with a search for lower electronic states, in our DFT code, 2 runs (616 atoms): 401 to 707 s each on 32 vCPUs (AMD EPYC).", "dielectric-dependent r²SCAN hybrid single point of the defect in the dipole's cell, with a search for lower electronic states, in our DFT code (616 atoms): 74 s on one H100.", "dielectric-dependent r²SCAN hybrid single point of the host alone in the dipole's cell, with a search for lower electronic states, in our DFT code (616 atoms): 67 s on one H200.", "r²SCAN relaxation of the host alone in the perfect supercell, with a search for lower electronic states, in our DFT code (576 atoms): 321 s on 32 vCPUs (AMD EPYC).", "r²SCAN relaxation of the defect in the perfect supercell, with a search for lower electronic states, in our DFT code, 9 runs (576 atoms): 27 to 103 s each on one H100.", "HSE06 single point of the defect in the perfect supercell, with a search for lower electronic states, in our DFT code, 5 runs (576 atoms): 48 to 642 s each on one H100.", "HSE06 single point of the host alone in the perfect supercell, with a search for lower electronic states, in our DFT code (576 atoms): 47 s on one H100.", "dielectric-dependent r²SCAN hybrid single point of the defect in the perfect supercell, with a search for lower electronic states, in our DFT code (576 atoms): 71 s on one H100.", "dielectric-dependent r²SCAN hybrid single point of the host alone in the perfect supercell, with a search for lower electronic states, in our DFT code (576 atoms): 56 s on one H200."]}